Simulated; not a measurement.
{"material": "amorphous Ti₀.₇Si₀.₃O₁.₄₅N₀.₃₆ on Si", "family": "amorphous insulators on silicon, germanium and other cubic channels", "design": {"channel": "Si", "host": "Ti", "guest": "Si", "share": 0.3, "nitrogen": 0.2}, "what": "one periodic stack of amorphous Ti₀.₇Si₀.₃O₁.₄₅N₀.₃₆ and Si(001), with two interfaces", "formula": "Ti30N18O75Si101", "method": "A stack is periodic, with two abrupt interfaces on Si(001), and has no native oxide, interlayer, hydrogen or fixed charge. The insulator has just enough extra anions to take the electrons of the faces' cut bonds. The insulator was melted and quenched between the faces by the learned potential PET-MAD, with every mass set to 25 u, under restraints that keep the channel whole, its back bonds free of anions, the anions apart and the film unpolarised. Then r²SCAN relaxed it for up to about eight steps at one k-point, with the channel's inner planes held, and lined up the two sides by the potentials at their atoms. The insulator's edges are medians over 6 cells of the glass alone, which PET-MAD quenched and r²SCAN relaxed. They are from PBE0 with 1/ε∞ of exact exchange, in one snapshot of PET-MAD's zero-point and 300 K vibrations. The channel's edges are HSE06's at r²SCAN's lattice, with the valence edge raised as spin–orbit coupling raises r²SCAN's. The code is our DFT code, but for the channel's lattice and spin–orbit shift and the glass's ε∞, which are VASP's.", "check_against_measurements": {"summary": "This method failed its check, against internal photoemission from one group on 12 channels and photoemission from seven groups on silicon. Between channels, a change in the insulator's conduction edge over the channel's valence edge was 0.68 eV off (root mean square), where 0.5 was allowed and predicting no change gives 0.70. A change of insulator was 0.69 eV off for electrons, against 0.64, and 0.87 for holes, against 0.92. Without silica, both were about twice as far off as predicting no change. Against internal photoemission, the conduction edges of insulators other than silica lay 0.5 eV too low on silicon, on average, and 0.5 eV too high on germanium. Barriers for holes were 0.7 eV too high on average, and Al₂O₃'s and HfO₂'s on silicon 0.9 to 2.3 eV too high. Nine of the alloy channels weren't compared, SiGe among them. The channel's gap, which the barrier for electrons subtracts, is unchecked, as are the density, the permittivity and the bonds.", "properties": {}}, "caveats": ["The potential feels no long-range field, and it sets where the ions near the interface end up, and so the interface's dipole. Melting eight pairs again in r²SCAN moved their mean barriers by up to 0.7 eV, and the standard errors leave that out.", "A stack has a gap if r²SCAN gives it over 0.3 eV at its one k-point. The others are averaged in, and the mean is unsound if they are the majority.", "By our own rule, a cell is partly crystallised if its cations' strongest Bragg peak is over half a perfect crystal's. Glassy ones have 0.15 to 0.4 of it, and some lie between.", "The hybrid's gaps of these glasses can miss those of real films by about 2 eV either way. Silica's is 9.9 eV against a measured 8.9 (Afanas'ev and Stesmans, 2000)."], "against_photoemission": "This very pair wasn't compared. In the check's TiO₂ on Si, the barrier for holes is 1.13 eV above one group's measured value. Nitrogen moves the valence edge, and this design may miss by another amount.", "this_stack": {"electron_barrier_ev": null, "hole_barrier_ev": null, "r2scan_gap_at_one_k_point_ev": 0.105}, "mean_of_all_stacks": {"electron_barrier_ev": null, "hole_barrier_ev": null, "percent_with_a_gap": 40.0}, "partly_crystallised": false, "strongest_bragg_peak_of_the_cations": 0.203, "mean_atom_of_the_channel_faces": {"bonds_to_insulator_anions": 2.0, "bonds_to_insulator_cations": 0.188, "bonds_along_the_face": 0.0, "share_with_under_four_bonds": 0.0}, "largest_force_left_ev_angstrom": 0.109, "quench_ps": 13.8, "structure_from_learned_potential": {"lattice_angstrom": [[10.88, 0.0, 0.0], [0.0, 10.88, 0.0], [0.0, 0.0, 30.471]], "sites_fractional": [["Si", 0.9825, 0.9799, 0.447], ["Si", 0.2762, 0.2702, 0.4459], ["Si", 0.9991, 0.4997, 0.4436], ["Si", 0.2971, 0.7878, 0.4518], ["Si", 0.4964, 0.9964, 0.4405], ["Si", 0.7037, 0.2052, 0.4496], ["Si", 0.4914, 0.4753, 0.4468], ["Si", 0.7804, 0.7678, 0.4429], ["Si", 0.1295, 0.3747, 0.4019], ["Si", 0.3709, 0.1244, 0.3993], ["Si", 0.1349, 0.8747, 0.4059], ["Si", 0.3836, 0.6288, 0.4057], ["Si", 0.6256, 0.3646, 0.4021], ["Si", 0.8693, 0.1226, 0.4049], ["Si", 0.6298, 0.8721, 0.4002], ["Si", 0.8775, 0.6222, 0.3982], ["Si", 0.9977, 0.2492, 0.3593], ["Si", 0.2461, 0.9989, 0.3568], ["Si", 0.0072, 0.752, 0.3579], ["Si", 0.2536, 0.5052, 0.3588], ["Si", 0.4986, 0.2492, 0.3561], ["Si", 0.7517, 0.0013, 0.3567], ["Si", 0.502, 0.748, 0.3572], ["Si", 0.7475, 0.4957, 0.3573], ["Si", 0.125, 0.125, 0.3124], ["Si", 0.375, 0.375, 0.3124], ["Si", 0.125, 0.625, 0.3124], ["Si", 0.375, 0.875, 0.3124], ["Si", 0.625, 0.125, 0.3124], ["Si", 0.875, 0.375, 0.3124], ["Si", 0.625, 0.625, 0.3124], ["Si", 0.875, 0.875, 0.3124], ["Si", 0.0, 0.0, 0.2678], ["Si", 0.25, 0.25, 0.2678], ["Si", 0.0, 0.5, 0.2678], ["Si", 0.25, 0.75, 0.2678], ["Si", 0.5, 0.0, 0.2678], ["Si", 0.75, 0.25, 0.2678], ["Si", 0.5, 0.5, 0.2678], ["Si", 0.75, 0.75, 0.2678], ["Si", 0.125, 0.375, 0.2232], ["Si", 0.375, 0.125, 0.2232], ["Si", 0.125, 0.875, 0.2232], ["Si", 0.375, 0.625, 0.2232], ["Si", 0.625, 0.375, 0.2232], ["Si", 0.875, 0.125, 0.2232], ["Si", 0.625, 0.875, 0.2232], ["Si", 0.875, 0.625, 0.2232], ["Si", 0.0, 0.25, 0.1785], ["Si", 0.25, 0.0, 0.1785], ["Si", 0.0, 0.75, 0.1785], ["Si", 0.25, 0.5, 0.1785], ["Si", 0.5, 0.25, 0.1785], ["Si", 0.75, 0.0, 0.1785], ["Si", 0.5, 0.75, 0.1785], ["Si", 0.75, 0.5, 0.1785], ["Si", 0.125, 0.125, 0.1339], ["Si", 0.375, 0.375, 0.1339], ["Si", 0.125, 0.625, 0.1339], ["Si", 0.375, 0.875, 0.1339], ["Si", 0.625, 0.125, 0.1339], ["Si", 0.875, 0.375, 0.1339], ["Si", 0.625, 0.625, 0.1339], ["Si", 0.875, 0.875, 0.1339], ["Si", 0.0042, 0.9989, 0.0885], ["Si", 0.2464, 0.254, 0.0871], ["Si", 0.9982, 0.5047, 0.0887], ["Si", 0.2544, 0.7468, 0.0864], ["Si", 0.5035, 0.9929, 0.0891], ["Si", 0.7421, 0.2569, 0.0928], ["Si", 0.4921, 0.5035, 0.0883], ["Si", 0.7502, 0.7517, 0.088], ["Si", 0.1198, 0.3862, 0.0408], ["Si", 0.3841, 0.1266, 0.0478], ["Si", 0.132, 0.8751, 0.0419], ["Si", 0.3767, 0.6211, 0.0369], ["Si", 0.6161, 0.375, 0.0467], ["Si", 0.8684, 0.1331, 0.0517], ["Si", 0.6219, 0.8651, 0.0403], ["Si", 0.8798, 0.6338, 0.0425], ["Si", 0.9412, 0.2972, 0.009], ["Si", 0.2641, 0.0077, 0.0019], ["Si", 0.0251, 0.7392, 0.9941], ["Si", 0.2293, 0.5186, 0.9905], ["Si", 0.5264, 0.2224, 0.0004], ["Si", 0.7375, 0.02, 0.0066], ["Si", 0.5307, 0.713, 0.9882], ["Si", 0.7367, 0.5082, 0.0059], ["N", 0.8167, 0.9087, 0.8797], ["Si", 0.6417, 0.8662, 0.672], ["N", 0.9727, 0.243, 0.5526], ["Ti", 0.3528, 0.6496, 0.7665], ["O", 0.5786, 0.4563, 0.7297], ["O", 0.1558, 0.546, 0.6238], ["N", 0.7837, 0.4966, 0.5574], ["Si", 0.2186, 0.9109, 0.6117], ["Ti", 0.6711, 0.6, 0.5268], ["Ti", 0.7962, 0.5568, 0.8167], ["O", 0.2641, 0.7777, 0.7857], ["Ti", 0.8869, 0.8109, 0.8365], ["O", 0.3465, 0.1623, 0.8805], ["Ti", 0.488, 0.2855, 0.6071], ["O", 0.076, 0.6639, 0.5556], ["Ti", 0.33, 0.4375, 0.8202], ["Ti", 0.0236, 0.4622, 0.6551], ["Ti", 0.0612, 0.6411, 0.915], ["O", 0.0345, 0.4748, 0.9162], ["N", 0.3355, 0.357, 0.5916], ["O", 0.0453, 0.1721, 0.6649], ["Ti", 0.5667, 0.628, 0.7063], ["N", 0.2359, 0.5117, 0.7693], ["O", 0.2702, 0.9755, 0.6576], ["Si", 0.31, 0.0568, 0.8476], ["Ti", 0.8772, 0.1836, 0.6713], ["Ti", 0.1803, 0.2105, 0.6975], ["O", 0.4334, 0.366, 0.667], ["O", 0.8565, 0.8973, 0.7809], ["O", 0.7035, 0.3985, 0.9068], ["Ti", 0.4623, 0.7328, 0.6016], ["N", 0.5861, 0.0992, 0.4703], ["O", 0.5968, 0.2215, 0.7419], ["O", 0.8933, 0.3668, 0.6369], ["Ti", 0.678, 0.0332, 0.8745], ["O", 0.9597, 0.2216, 0.9612], ["O", 0.0174, 0.0218, 0.9189], ["O", 0.7685, 0.1495, 0.6277], ["O", 0.6319, 0.9737, 0.7998], ["O", 0.403, 0.604, 0.7055], ["O", 0.9723, 0.7706, 0.7085], ["Ti", 0.3235, 0.3493, 0.525], ["Ti", 0.8638, 0.6476, 0.6966], ["Si", 0.0759, 0.139, 0.9426], ["O", 0.0812, 0.011, 0.7484], ["O", 0.5425, 0.7578, 0.6561], ["Ti", 0.1056, 0.4258, 0.751], ["Si", 0.0702, 0.6667, 0.6089], ["N", 0.7288, 0.2502, 0.5035], ["Ti", 0.3137, 0.4596, 0.6379], ["N", 0.9704, 0.7813, 0.942], ["O", 0.7122, 0.5741, 0.6666], ["O", 0.8326, 0.3912, 0.9837], ["O", 0.5455, 0.9716, 0.9044], ["O", 0.9503, 0.1656, 0.7979], ["Si", 0.7523, 0.0301, 0.5963], ["O", 0.2817, 0.446, 0.9485], ["O", 0.395, 0.0598, 0.8026], ["O", 0.5605, 0.5233, 0.4914], ["O", 0.2295, 0.2346, 0.4974], ["O", 0.6483, 0.0605, 0.5593], ["Ti", 0.8279, 0.2877, 0.9193], ["Ti", 0.0154, 0.0819, 0.5512], ["Si", 0.0894, 0.122, 0.7844], ["O", 0.4948, 0.2419, 0.5436], ["O", 0.5511, 0.9641, 0.6973], ["O", 0.921, 0.4106, 0.4754], ["O", 0.6402, 0.6054, 0.9797], ["O", 0.3551, 0.1713, 0.7078], ["O", 0.1525, 0.0114, 0.5816], ["O", 0.821, 0.9625, 0.9676], ["N", 0.3877, 0.3705, 0.4656], ["O", 0.3444, 0.8495, 0.5912], ["O", 0.4083, 0.584, 0.8173], ["O", 0.8814, 0.9952, 0.574], ["Si", 0.0842, 0.3598, 0.8879], ["O", 0.7925, 0.5479, 0.7517], ["O", 0.2538, 0.7319, 0.4995], ["Ti", 0.6736, 0.8268, 0.7695], ["O", 0.405, 0.3254, 0.7813], ["O", 0.1804, 0.379, 0.6815], ["N", 0.7645, 0.3534, 0.8081], ["O", 0.0297, 0.0338, 0.493], ["O", 0.7418, 0.7045, 0.4887], ["Si", 0.9115, 0.3, 0.8179], ["O", 0.3931, 0.5921, 0.6129], ["Ti", 0.2096, 0.8022, 0.8428], ["O", 0.6469, 0.5302, 0.8389], ["Ti", 0.9427, 0.9239, 0.7314], ["N", 0.4607, 0.2653, 0.954], ["O", 0.1613, 0.1052, 0.9831], ["O", 0.6384, 0.1234, 0.9906], ["Ti", 0.4683, 0.321, 0.7269], ["N", 0.7274, 0.7875, 0.7095], ["O", 0.9956, 0.5145, 0.7109], ["Si", 0.9052, 0.9185, 0.9264], ["O", 0.4742, 0.7685, 0.9415], ["O", 0.1981, 0.391, 0.8556], ["O", 0.1254, 0.7972, 0.6248], ["O", 0.2363, 0.4955, 0.5252], ["O", 0.9893, 0.4145, 0.7953], ["N", 0.7542, 0.1491, 0.9051], ["Ti", 0.8631, 0.3466, 0.5273], ["N", 0.9396, 0.6128, 0.6359], ["Ti", 0.5457, 0.1171, 0.7916], ["Ti", 0.7652, 0.4725, 0.618], ["O", 0.1507, 0.2474, 0.9169], ["O", 0.0509, 0.8487, 0.8377], ["O", 0.7396, 0.725, 0.8088], ["O", 0.9101, 0.6387, 0.8526], ["O", 0.8323, 0.2918, 0.7153], ["O", 0.8602, 0.0336, 0.6981], ["O", 0.599, 0.1856, 0.8404], ["O", 0.5347, 0.7225, 0.7571], ["O", 0.1884, 0.6704, 0.8779], ["O", 0.4767, 0.1271, 0.629], ["Ti", 0.619, 0.373, 0.8586], ["N", 0.141, 0.2461, 0.7537], ["O", 0.6296, 0.3746, 0.6136], ["O", 0.5803, 0.7003, 0.5622], ["O", 0.0751, 0.6016, 0.4721], ["N", 0.1304, 0.634, 0.9737], ["O", 0.1717, 0.081, 0.8261], ["Ti", 0.3537, 0.3093, 0.9153], ["O", 0.7007, 0.9175, 0.627], ["O", 0.3447, 0.9552, 0.961], ["N", 0.9483, 0.2993, 0.8714], ["O", 0.8809, 0.872, 0.4559], ["O", 0.4501, 0.3889, 0.8681], ["Si", 0.4208, 0.8998, 0.9193], ["Ti", 0.73, 0.3801, 0.7479], ["Si", 0.162, 0.6205, 0.5146], ["O", 0.4, 0.8956, 0.464], ["Ti", 0.4153, 0.0467, 0.6738], ["Si", 0.6094, 0.1609, 0.5224], ["N", 0.3205, 0.9123, 0.8735]]}, "structure_after_r2scan": {"lattice_angstrom": [[10.88, 0.0, 0.0], [0.0, 10.88, 0.0], [0.0, 0.0, 30.471]], "sites_fractional": [["Si", 0.9813, 0.9799, 0.4466], ["Si", 0.2751, 0.2704, 0.4456], ["Si", 0.9987, 0.5001, 0.4435], ["Si", 0.2965, 0.7889, 0.4516], ["Si", 0.4961, 0.9959, 0.4406], ["Si", 0.7034, 0.2058, 0.4494], ["Si", 0.4904, 0.4764, 0.4473], ["Si", 0.7822, 0.7687, 0.4425], ["Si", 0.1286, 0.3746, 0.4021], ["Si", 0.371, 0.124, 0.3996], ["Si", 0.1347, 0.8757, 0.4061], ["Si", 0.3832, 0.6298, 0.4061], ["Si", 0.6256, 0.3656, 0.4028], ["Si", 0.8683, 0.1227, 0.4051], ["Si", 0.6302, 0.8721, 0.4007], ["Si", 0.8776, 0.6225, 0.3982], ["Si", 0.9972, 0.2489, 0.3591], ["Si", 0.2462, 0.999, 0.3567], ["Si", 0.0075, 0.7525, 0.3578], ["Si", 0.2536, 0.505, 0.3588], ["Si", 0.4985, 0.2497, 0.3563], ["Si", 0.7513, 0.0009, 0.3566], ["Si", 0.5023, 0.7485, 0.3572], ["Si", 0.7475, 0.4958, 0.3572], ["Si", 0.125, 0.125, 0.3124], ["Si", 0.375, 0.375, 0.3124], ["Si", 0.125, 0.625, 0.3124], ["Si", 0.375, 0.875, 0.3124], ["Si", 0.625, 0.125, 0.3124], ["Si", 0.875, 0.375, 0.3124], ["Si", 0.625, 0.625, 0.3124], ["Si", 0.875, 0.875, 0.3124], ["Si", 0.0, 0.0, 0.2678], ["Si", 0.25, 0.25, 0.2678], ["Si", 0.0, 0.5, 0.2678], ["Si", 0.25, 0.75, 0.2678], ["Si", 0.5, 0.0, 0.2678], ["Si", 0.75, 0.25, 0.2678], ["Si", 0.5, 0.5, 0.2678], ["Si", 0.75, 0.75, 0.2678], ["Si", 0.125, 0.375, 0.2232], ["Si", 0.375, 0.125, 0.2232], ["Si", 0.125, 0.875, 0.2232], ["Si", 0.375, 0.625, 0.2232], ["Si", 0.625, 0.375, 0.2232], ["Si", 0.875, 0.125, 0.2232], ["Si", 0.625, 0.875, 0.2232], ["Si", 0.875, 0.625, 0.2232], ["Si", 0.0, 0.25, 0.1785], ["Si", 0.25, 0.0, 0.1785], ["Si", 0.0, 0.75, 0.1785], ["Si", 0.25, 0.5, 0.1785], ["Si", 0.5, 0.25, 0.1785], ["Si", 0.75, 0.0, 0.1785], ["Si", 0.5, 0.75, 0.1785], ["Si", 0.75, 0.5, 0.1785], ["Si", 0.125, 0.125, 0.1339], ["Si", 0.375, 0.375, 0.1339], ["Si", 0.125, 0.625, 0.1339], ["Si", 0.375, 0.875, 0.1339], ["Si", 0.625, 0.125, 0.1339], ["Si", 0.875, 0.375, 0.1339], ["Si", 0.625, 0.625, 0.1339], ["Si", 0.875, 0.875, 0.1339], ["Si", 0.0043, 0.9995, 0.0889], ["Si", 0.246, 0.2538, 0.0876], ["Si", 0.9987, 0.504, 0.089], ["Si", 0.2547, 0.7467, 0.0865], ["Si", 0.5028, 0.9929, 0.0892], ["Si", 0.7432, 0.2559, 0.093], ["Si", 0.4932, 0.5025, 0.0886], ["Si", 0.7502, 0.7514, 0.0882], ["Si", 0.1194, 0.3844, 0.041], ["Si", 0.3833, 0.1275, 0.048], ["Si", 0.132, 0.8766, 0.0422], ["Si", 0.3773, 0.6199, 0.0374], ["Si", 0.6161, 0.3728, 0.047], ["Si", 0.8684, 0.1312, 0.0516], ["Si", 0.6215, 0.8647, 0.0407], ["Si", 0.8811, 0.6338, 0.0431], ["Si", 0.9408, 0.2962, 0.0095], ["Si", 0.2639, 0.0088, 0.0023], ["Si", 0.0257, 0.7386, 0.9957], ["Si", 0.2304, 0.5157, 0.9918], ["Si", 0.5271, 0.2207, 0.001], ["Si", 0.7374, 0.0184, 0.007], ["Si", 0.531, 0.7132, 0.9899], ["Si", 0.7365, 0.5088, 0.0078], ["N", 0.819, 0.9069, 0.8804], ["Si", 0.6416, 0.865, 0.6711], ["N", 0.9696, 0.244, 0.5532], ["Ti", 0.3498, 0.6468, 0.7658], ["O", 0.578, 0.4544, 0.7301], ["O", 0.1583, 0.5519, 0.6263], ["N", 0.7808, 0.4955, 0.558], ["Si", 0.2168, 0.9158, 0.612], ["Ti", 0.6694, 0.6018, 0.5265], ["Ti", 0.7914, 0.5582, 0.8166], ["O", 0.2661, 0.7761, 0.7867], ["Ti", 0.8868, 0.8097, 0.8366], ["O", 0.345, 0.1619, 0.8816], ["Ti", 0.4878, 0.2827, 0.6069], ["O", 0.0787, 0.665, 0.5562], ["Ti", 0.3271, 0.4374, 0.8198], ["Ti", 0.023, 0.463, 0.6545], ["Ti", 0.0708, 0.6423, 0.9174], ["O", 0.0349, 0.4776, 0.9178], ["N", 0.3358, 0.3579, 0.5919], ["O", 0.0425, 0.167, 0.6653], ["Ti", 0.564, 0.6254, 0.7055], ["N", 0.2325, 0.5104, 0.7693], ["O", 0.2643, 0.9821, 0.6585], ["Si", 0.311, 0.0566, 0.8483], ["Ti", 0.8753, 0.1809, 0.6719], ["Ti", 0.1795, 0.2072, 0.6963], ["O", 0.4324, 0.3656, 0.6673], ["O", 0.8573, 0.8957, 0.7814], ["O", 0.699, 0.3948, 0.9071], ["Ti", 0.4618, 0.735, 0.6008], ["N", 0.5854, 0.1001, 0.4703], ["O", 0.5941, 0.2182, 0.7423], ["O", 0.8923, 0.3672, 0.6375], ["Ti", 0.6802, 0.0343, 0.8767], ["O", 0.9598, 0.2222, 0.9613], ["O", 0.0179, 0.0207, 0.9197], ["O", 0.7679, 0.1482, 0.6279], ["O", 0.6313, 0.9689, 0.798], ["O", 0.4004, 0.6019, 0.7046], ["O", 0.9722, 0.7674, 0.7098], ["Ti", 0.3253, 0.3501, 0.5244], ["Ti", 0.8646, 0.6469, 0.6953], ["Si", 0.0756, 0.1399, 0.9424], ["O", 0.0783, 0.0069, 0.7497], ["O", 0.541, 0.7575, 0.6557], ["Ti", 0.1025, 0.4223, 0.7499], ["Si", 0.0724, 0.67, 0.6092], ["N", 0.7271, 0.2514, 0.5037], ["Ti", 0.3149, 0.4611, 0.6376], ["N", 0.9746, 0.7795, 0.9428], ["O", 0.7116, 0.5721, 0.6669], ["O", 0.8331, 0.3906, 0.9847], ["O", 0.5473, 0.9726, 0.9062], ["O", 0.9509, 0.1641, 0.8001], ["Si", 0.7513, 0.0301, 0.5956], ["O", 0.2796, 0.4443, 0.9488], ["O", 0.3971, 0.0604, 0.8036], ["O", 0.5566, 0.5227, 0.4932], ["O", 0.2296, 0.2364, 0.4976], ["O", 0.6457, 0.0619, 0.5596], ["Ti", 0.8265, 0.2903, 0.9205], ["Ti", 0.0133, 0.0831, 0.5503], ["Si", 0.0887, 0.1201, 0.7846], ["O", 0.4937, 0.2427, 0.5439], ["O", 0.552, 0.9625, 0.6972], ["O", 0.9173, 0.4119, 0.4751], ["O", 0.6412, 0.6062, 0.9811], ["O", 0.3558, 0.17, 0.7082], ["O", 0.1506, 0.016, 0.582], ["O", 0.8214, 0.9594, 0.9681], ["N", 0.3855, 0.3714, 0.4649], ["O", 0.3447, 0.8551, 0.593], ["O", 0.4101, 0.5807, 0.8155], ["O", 0.8803, 0.9953, 0.5733], ["Si", 0.0815, 0.3637, 0.8883], ["O", 0.7923, 0.548, 0.752], ["O", 0.253, 0.7337, 0.4995], ["Ti", 0.6727, 0.8241, 0.768], ["O", 0.4035, 0.3259, 0.7813], ["O", 0.1769, 0.3746, 0.681], ["N", 0.7617, 0.3523, 0.8081], ["O", 0.0291, 0.0376, 0.4924], ["O", 0.7421, 0.7015, 0.4881], ["Si", 0.9092, 0.2997, 0.8183], ["O", 0.3965, 0.5932, 0.6127], ["Ti", 0.2122, 0.8005, 0.8438], ["O", 0.6431, 0.5294, 0.8399], ["Ti", 0.941, 0.9216, 0.7316], ["N", 0.4629, 0.2671, 0.9543], ["O", 0.1638, 0.1079, 0.9824], ["O", 0.6358, 0.119, 0.9905], ["Ti", 0.4667, 0.3181, 0.727], ["N", 0.7276, 0.7858, 0.7087], ["O", 0.9936, 0.5121, 0.7105], ["Si", 0.9074, 0.9159, 0.9273], ["O", 0.4749, 0.7684, 0.9428], ["O", 0.1927, 0.3948, 0.855], ["O", 0.1246, 0.8014, 0.6254], ["O", 0.2382, 0.4981, 0.5261], ["O", 0.9888, 0.41, 0.7941], ["N", 0.756, 0.1484, 0.9076], ["Ti", 0.8607, 0.3472, 0.5266], ["N", 0.9406, 0.615, 0.6356], ["Ti", 0.5488, 0.1136, 0.7916], ["Ti", 0.7634, 0.4701, 0.6179], ["O", 0.1473, 0.2483, 0.9158], ["O", 0.0518, 0.8435, 0.8399], ["O", 0.7364, 0.7258, 0.8089], ["O", 0.907, 0.6365, 0.8508], ["O", 0.8314, 0.2895, 0.7161], ["O", 0.8559, 0.0318, 0.6994], ["O", 0.6026, 0.1806, 0.8408], ["O", 0.5344, 0.7179, 0.7563], ["O", 0.1978, 0.6695, 0.8791], ["O", 0.4739, 0.1251, 0.6295], ["Ti", 0.6159, 0.3718, 0.8583], ["N", 0.1394, 0.2425, 0.7528], ["O", 0.6288, 0.3695, 0.615], ["O", 0.584, 0.7042, 0.5631], ["O", 0.0723, 0.6006, 0.4733], ["N", 0.1344, 0.6351, 0.9757], ["O", 0.1731, 0.0791, 0.826], ["Ti", 0.3544, 0.3092, 0.9163], ["O", 0.7004, 0.9169, 0.6264], ["O", 0.3458, 0.956, 0.9619], ["N", 0.9435, 0.3063, 0.8719], ["O", 0.8811, 0.8722, 0.4581], ["O", 0.4472, 0.3876, 0.8678], ["Si", 0.4225, 0.8995, 0.9205], ["Ti", 0.731, 0.3829, 0.7479], ["Si", 0.1629, 0.6212, 0.5146], ["O", 0.3997, 0.896, 0.4644], ["Ti", 0.4142, 0.0446, 0.6743], ["Si", 0.6081, 0.1615, 0.522], ["N", 0.3228, 0.912, 0.8743]]}, "definitions": "The barrier for holes is the channel's valence edge less the insulator's, and that for electrons is the insulator's conduction edge less the channel's. By our own rule, the glass's valence edge passes over one filled level for every 20 anions, which in oxides usually puts it 0.2 to 0.7 eV under the highest, and with nitrogen can put it further. Its conduction edge passes over up to as many empty levels that are spread over fewer than ten atoms.", "notes_on_the_results": {"why_null": "Most of this design's stacks have no gap, so charge can cross their interfaces and pin the line-up. The mean barriers are left null, as are those of each stack with no gap."}, "run_times": ["r²SCAN and HSE06 on the channel's crystal in our DFT code (8 atoms): 26 s on 16 vCPUs (Intel Xeon).", "melt, quench and vibrations of the glass with PET-MAD, 6 runs (113 atoms): 839 to 3,298 s each on 4 vCPUs (AMD EPYC, Intel Xeon).", "r²SCAN relaxation of the glass in our DFT code, 6 runs (113 atoms): 209 to 573 s each on 16 vCPUs (AMD EPYC).", "levels of the glass in our DFT code, once with HSE06 and twice with dielectric-dependent PBE0, 6 runs (113 atoms): 339 to 534 s each on 16 vCPUs (AMD EPYC, Intel Xeon).", "melt and quench of the insulator on the channel with PET-MAD, 10 runs (224 atoms): 439 to 985 s each on 16 vCPUs (AMD EPYC, Intel Xeon).", "r²SCAN relaxation of the stack in our DFT code, 10 runs (224 atoms): 109 to 257 s each on 16 vCPUs (AMD EPYC, Intel Xeon)."]}